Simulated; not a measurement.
{"formula": "MgZn3W4O16", "space_group": "P2", "property": "Seebeck coefficient against doping and temperature", "of": {"carriers": "holes"}, "method": {"name": "Boltzmann equation at a constant relaxation time, on r²SCAN's bands with spin–orbit coupling", "program": "The DFT code and BoltzTraP2 26.3.1", "known_error": "In our only tests with gaps over 1 eV in r²SCAN, on three oxides and TiCoSb, whose gaps reach 2.2 eV, it fell short of all 14 measured coefficients, typically by a third."}, "notes": ["BoltzTraP2 interpolated the bands from 274 k-points that symmetry leaves distinct, and misses further points near the edges by about 1 meV.", "Each mass is that of one parabolic band with as many holes and the same conductivity or Seebeck coefficient.", "The values without an axis are for grains of all orientations side by side. In so low a symmetry the axes are the conductivity's principal ones, which are found anew at each doping and temperature.", "While one sign of carrier conducts, the coefficient depends on how the relaxation time changes with energy, and not on its length. The second set of values has scattering in proportion to the density of states, which in doped crystals missed measurements by more, nearly always falling short, and sometimes had the wrong sign.", "Doping only moves the Fermi level in the static crystal's bands, which is crude at 10²¹ per cm³. Phonon drag and polarons are left out, and whether the crystal can be so doped or so heated isn't calculated.", "The remaining notes are on the crystal's structure and ground state.", "In a wide-gap oxide of Ti, V, Nb, Ta, Mo or W, the gap in r²SCAN is typically 0 to 15% below the measured edge of absorption, by our tests."], "caution": "Some of these results are doubtful; see the notes after them.", "structure": {"cell": {"a": 6.757, "b": 5.714, "c": 6.815, "beta": 92.84}, "sites": [["Mg", "1a", 0, 0.0008, 0], ["Zn", "1d", 0.5, 0.0108, 0.5], ["Zn", "2e", 0.2513, 0.6512, 0.7499], ["W", "1b", 0, 0.1482, 0.5], ["W", "1c", 0.5, 0.1477, 0], ["W", "2e", 0.2488, 0.5138, 0.2502], ["O", "2e", 0.0456, 0.7092, 0.1969], ["O", "2e", 0.0491, 0.2247, 0.2353], ["O", "2e", 0.2012, 0.4382, 0.5156], ["O", "2e", 0.2047, 0.9552, 0.5519], ["O", "2e", 0.2957, 0.9554, 0.9484], ["O", "2e", 0.2981, 0.4375, 0.985], ["O", "2e", 0.4517, 0.2255, 0.2651], ["O", "2e", 0.4536, 0.7066, 0.3018]], "relaxed_in": "r²SCAN", "starting_structure": "a guess, made by putting other elements into another crystal's structure, and relaxing or resizing it with learned potentials"}, "values": {"net_doping_per_cm3": [1e+18, 1e+19, 1e+20, 1e+21], "seebeck_coefficient_microvolt_per_K": {"300 K": [735, 536, 339, 148], "600 K": [797, 599, 400, 203], "900 K": [834, 636, 438, 240]}, "seebeck_coefficient_with_scattering_by_density_of_states_microvolt_per_K": {"300 K": [676, 478, 283, 107], "600 K": [759, 560, 362, 169], "900 K": [802, 604, 406, 209]}, "seebeck_coefficient_by_axis_microvolt_per_K": {"best conducting": {"300 K": [724, 525, 328, 139], "600 K": [785, 587, 388, 191], "900 K": [822, 623, 425, 227]}, "second": {"300 K": [741, 542, 345, 157], "600 K": [807, 609, 411, 214], "900 K": [842, 643, 445, 247]}, "third": {"300 K": [755, 557, 358, 157], "600 K": [808, 610, 412, 213], "900 K": [849, 651, 452, 255]}}, "conductivity_over_relaxation_time_1e18_per_ohm_m_s": {"300 K": [0.0083, 0.083, 0.82, 7.4], "600 K": [0.0057, 0.057, 0.57, 5.2], "900 K": [0.0042, 0.042, 0.41, 3.9]}, "conductivity_over_relaxation_time_by_axis_1e18_per_ohm_m_s": {"best conducting": {"300 K": [0.013, 0.13, 1.3, 11], "600 K": [0.0082, 0.081, 0.81, 7.3], "900 K": [0.0056, 0.056, 0.56, 5.1]}, "second": {"300 K": [0.0068, 0.068, 0.68, 6.3], "600 K": [0.0051, 0.051, 0.5, 4.7], "900 K": [0.0039, 0.038, 0.38, 3.6]}, "third": {"300 K": [0.0051, 0.051, 0.51, 5.0], "600 K": [0.0039, 0.039, 0.39, 3.7], "900 K": [0.0031, 0.03, 0.3, 2.9]}}, "fermi_level_below_the_valence_band_top_eV": {"300 K": [-0.16, -0.1, -0.04, 0.04], "600 K": [-0.38, -0.26, -0.14, -0.01], "900 K": [-0.62, -0.44, -0.26, -0.07]}, "conductivity_mass_in_electron_masses": {"300 K": [3.4, 3.4, 3.4, 3.8], "600 K": [4.9, 4.9, 5.0, 5.4], "900 K": [6.8, 6.8, 6.8, 7.3]}, "seebeck_mass_in_electron_masses": {"300 K": [6.5, 6.5, 6.5, 6.0], "600 K": [5.2, 5.2, 5.2, 4.9], "900 K": [4.7, 4.7, 4.7, 4.5]}, "highest_power_factor_over_relaxation_time_1e10_W_per_m_K2_s": {"300 K": 17, "600 K": 22, "900 K": 22}, "doping_at_that_power_factor_per_cm3": {"300 K": 7e+20, "600 K": 1e+21, "900 K": 1e+21}, "seebeck_coefficient_at_that_power_factor_microvolt_per_K": {"300 K": 176, "600 K": 203, "900 K": 240}, "gap_of_these_bands_eV": 3.4}, "ground_state": {"method": "r²SCAN", "program": "dft", "energy_above_hull_meV_per_atom": 0, "magnetic_order": "none"}, "notes_on_the_results": {"notes": ["The bands have a gap of 3.40 eV, against a gap of 3.41 eV without spin–orbit coupling.", "Within 0.3 eV of their top, the valence bands have maxima at the zone-boundary point k = (0, 0, 0.5) (one valley), at the zone-boundary point k = (0, 0.5, 0) (one valley, in one spin–orbit branch, 0.06 eV lower), at the zone-boundary point k = (0, 0, 0.5) (one valley, 0.10 eV lower), at the zone-boundary point k = (0.5, 0.5, 0) (one valley, 0.10 eV lower) and further off at other points. Here k is in the reciprocal axes of the conventional cell. Valleys with a barrier of under 15 meV between them count as one. Where the coupling parts the spins, a valley that is named for a point may lie beside it.", "The highest power factor is sought among the dopings of 10¹⁷ to 10²¹ per cm³ that give the coefficient the carriers' own sign, and leave the Fermi level within 0.5 eV of the gap. At 600 and 900 K it is still rising at one of those limits."]}, "run_times": {"this_property": ["r²SCAN+SOC single point with band energies, 3 runs (24 atoms, 36 k-points): from 56 s (bands at 50 k-points) to 2.1 min (bands at 132 k-points) on 16 vCPUs (Intel Xeon), summing to 4.8 min.", "BoltzTraP2, band interpolation and Boltzmann transport (24 atoms, 46 bands, 274 irreducible k-points): 7 s on 4 vCPUs (AMD EPYC).", "BoltzTraP2, band interpolation and search for valleys (24 atoms, 46 bands, 274 irreducible k-points): 2 s on 4 vCPUs (AMD EPYC).", "Together these used 78 vCPU-minutes."]}}